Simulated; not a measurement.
{"formula": "BaSnO3", "space_group": "Pm-3m", "property": "point defect", "of": {"defect": "Cl on O's site"}, "method": {"name": "r²SCAN supercell at one k-point, searched from several starting structures in PBEsol, relaxed in VASP, given its energies by single points in our DFT code, corrected for its size, and set against HSE06's band edges, with VASP's changes of energy in a larger supercell of 130 atoms", "program": "VASP 6.6.1 for the supercells' structures, with our DFT code for their energies, our DFT code for the band edges and the permittivity, and pydefect 0.10.1 for the correction", "known_error": "Twenty donors' levels were 0.15 eV from measured ones on average, but the seven deeper than 0.1 eV were 0.4 off and the worst 1.4; formation energies were 0.5 eV off for Schottky and Frenkel pairs, nearly all in halides, and a like calculation of neutral oxygen vacancies was 0.8 eV off; those tests had no larger supercell. All those tests but the oxygen vacancies' had VASP's energies for the supercells, and not our DFT code's. The cells weren't relaxed again in our DFT code, which would usually change the energies only slightly."}, "notes": ["Charges from +1 to −1 were calculated, in a supercell of 60 atoms whose images lie 10.1 Å apart. There, at one mean-value k-point, away from Γ, VASP relaxed six defect structures with PBEsol, and then, with r²SCAN, the best at each charge that the defect held. A relaxation stops, often at its first step in the second functional, once it is predicted to gain under 4 meV more in the first or 8 meV in the second, and that gain is counted. One that runs out of steps may have up to 50 meV left. The size correction (after Kumagai and Oba) uses a static permittivity of 18.3.", "Cl₂ and O₂ are taken as no richer than at 1000 K and 1 bar, and all else is at 0 K.", "The remaining notes are on the crystal's structure and ground state.", "The gap of an oxide of Zn, Cd, In or tetravalent Sn in r²SCAN is often half the real one."], "caution": "Some of these results are doubtful; see the notes after them.", "values": {"host_band_gap_eV": 2.51, "stable_charges": [1, 0], "further_charges_may_be_stable": true, "transition_levels": [{"charges": "+1/0", "above_valence_band_eV": 2.5, "below_conduction_band_eV": 0.01, "kind": "shallow donor"}], "formation_energy_with_fermi_level_at_valence_band_top_eV": {"+1": 0.18, "0": 2.68}, "formation_energy_with_fermi_level_in_mid_gap_eV": 1.43, "growth_for_these_energies": {"favours_the_defect": "most", "chemical_potentials_from_elements_at_0_K_eV": {"Cl": -2.48, "O": -2.8}, "in_equilibrium_with": ["elemental Sn", "solid SnO₂ from the Materials Project", "solid BaCl₂ from the Materials Project"]}}, "structure": {"cell": {"a": 4.131}, "sites": [["Ba", "1a", 0, 0, 0], ["Sn", "1b", 0.5, 0.5, 0.5], ["O", "3c", 0, 0.5, 0.5]], "relaxed_in": "r²SCAN", "starting_structure": "a measured one from the Crystallography Open Database"}, "ground_state": {"method": "r²SCAN", "program": "our DFT code", "energy_above_hull_meV_per_atom": 0, "magnetic_order": "none"}, "notes_on_the_results": {"notes": ["Aligned by the mean electrostatic potential, HSE06's valence-band top lies 0.83 eV below r²SCAN's, and its conduction-band bottom 0.12 eV above r²SCAN's, whose gap is 1.56 eV with the supercell's settings. These values leave out spin–orbit coupling, which hardly changes the ground state's gap. Unless it is said below, a deep level stays put while those edges move, so its depth changes by that edge's shift.", "The formation energies and levels are from single points in our DFT code with r²SCAN, at the same k-point, on the structures that VASP relaxed: the perfect cell's and the defect's at a charge of +1. The elements' energies are our DFT code's too, as the chemical potentials are. The structures, the spins, the orbitals that decide which states count, the band masses and the changes in the larger supercell are VASP's. So are r²SCAN's own gap and band edges above.", "With r²SCAN, VASP also relaxed the states that are stable or nearly so in a larger supercell, of 130 atoms whose images lie 13.1 Å apart, and corrected them likewise. That changed their energies by −0.05 eV at +1. The results include those changes, while the structures and any other state's energy are the first cell's. Counting from the valence-band top, the first cell alone gave (+1/0) shallow, under 0.01 eV from the conduction-band bottom by a hydrogen-like model.", "The level (+1/0) is shallow: no deeper state of its electron was found by a search that began in PBEsol, and a hydrogen-like model with a calculated band mass of 0.2 free-electron masses binds it by under 0.01 eV.", "At a charge of +1, it has 2 Sn at 2.35 Å and 4 Ba at 3.03 Å, where O had 2 Sn at 2.07 Å and 4 Ba at 2.92 Å.", "At a charge of −1 the extra electrons spread widely from each of the search's usual starting structures that settled in PBEsol, whose conduction band lies too low. So two distorted starting structures were relaxed again at a k-point where that band lies 1.35 eV higher. None gave a settled structure with those electrons localised in the gap. A DX centre isn't ruled out.", "Only the nearest neighbours are listed, so longer bonds may be left out. HSE06 often makes so wide a gap too narrow, by a few tenths of an eV or, in the widest, by over 2 eV, so levels may lie further from one edge or both than is given, and one just inside the true gap may be missed. The edges' error also passes into the formation energies of charged states, and of those with a shallow or localised carrier."]}, "run_times": {"this_property": ["Our DFT code, r²SCAN single point, 3 runs: from 4 s (5 atoms, 128 k-points) to 20 s (60 atoms, 1 k-point, charged cell) on 4 vCPUs, summing to 31 s.", "Our DFT code, HSE06 single point (5 atoms, 128 k-points): 8 s on 16 vCPUs (AMD EPYC).", "Our DFT code, r²SCAN single point with band energies (5 atoms, 256 k-points, bands at 4 k-points): 4 s on 4 vCPUs (AMD EPYC).", "Our DFT code, r²SCAN DFPT Γ-point phonons, permittivity and Born charges with their ground state (5 atoms, 256 k-points, further k-points of its own for the field's response): 19 s on 4 vCPUs (AMD EPYC).", "pydefect, finite-size charge corrections, 6 runs: 2 to 3 s each on 4 vCPUs (AMD EPYC), summing to 17 s.", "Its runs, timed or not, include those on the perfect crystal, and any on an element, but not those behind its hull of competing phases."]}}